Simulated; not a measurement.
{"formula": "K2Mg2InCl7", "space_group": "I4/mmm", "property": "Bader charges", "method": {"name": "r²SCAN+rVV10, with Bader's analysis of the density", "program": "our DFT code", "known_error": "In our tests on over 100 crystals, our DFT code's and VASP's mean charges of an element differed by 0.01 e in the median, and by about 0.3 e at most, in perchlorates, where our DFT code's match a calculation with all the electrons."}, "notes": ["A Bader charge is not an oxidation state: in a salt it's usually smaller, and in an alloy it also counts how the atoms share the space.", "Our own script averages the atoms' charges, and gives any maximum of the density on a bond between two like atoms of a non-metal or metalloid to those atoms.", "The remaining notes are on the crystal's structure and ground state.", "The gap of a halide in r²SCAN+rVV10 is typically 25 to 35% too narrow, by our tests."], "structure": {"cell": {"a": 4.922, "c": 25.278}, "sites": [["K", "4e", 0, 0, 0.182], ["Mg", "4e", 0, 0, 0.4001], ["In", "2a", 0, 0, 0], ["Cl", "2b", 0, 0, 0.5], ["Cl", "4e", 0, 0, 0.3031], ["Cl", "8g", 0, 0.5, 0.0967]], "relaxed_in": "r²SCAN+rVV10", "starting_structure": "a calculated one from the Alexandria database"}, "values": {"mean_charges_e": {"K": 0.88, "Mg": 1.74, "In": 0.84, "Cl": -0.87}, "mean_basin_volumes_Å3": {"K": 21.9, "Mg": 5.3, "In": 28.9, "Cl": 31.4}}, "ground_state": {"method": "r²SCAN+rVV10", "program": "our DFT code", "energy_above_hull_meV_per_atom": 30, "magnetic_order": "none"}, "run_times": {"this_property": ["Our DFT code, r²SCAN+rVV10 single point with Bader charges (12 atoms, 128 k-points): 32 s on 4 vCPUs (Intel Xeon)."]}}